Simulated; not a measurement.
{"formula": "LaCuOTe", "space_group": "P4/nmm", "property": "elastic stiffness", "method": {"name": "r²SCAN, from the stresses under small strains with the atoms relaxed, at 0 K", "program": "dft", "known_error": "In our tests of r²SCAN on semiconductors and insulators without moments, the bulk modulus was typically 6% from the measured one (167 crystals), and the shear modulus 4%, mostly too high (57)."}, "notes": ["The values leave out spin–orbit coupling.", "The remaining notes are on the crystal's structure and ground state.", "r²SCAN puts Cu's and Ag's filled d levels too high, so such a compound's gap is typically 0.6 to 1.1 eV too narrow, and can close.", "With spin–orbit coupling a gap in r²SCAN is usually too narrow, so it needn't be nearer the real one than the gap without."], "caution": "Some of these results are doubtful; see the notes after them.", "structure": {"origin_choice": 2, "cell": {"a": 4.178, "c": 9.376}, "sites": [["La", "2c", 0.25, 0.25, 0.3737], ["Cu", "2a", 0.75, 0.25, 0], ["O", "2b", 0.75, 0.25, 0.5], ["Te", "2c", 0.25, 0.25, 0.8266]], "relaxed_in": "r²SCAN", "starting_structure": "a calculated one from the Materials Project"}, "values": {"bulk_modulus_GPa": null, "shear_modulus_GPa": null, "young_modulus_GPa": null, "poisson_ratio": null, "elastically_stable": null, "elastic_constants_GPa": null, "density_g_per_cm3": 7.02}, "ground_state": {"method": "r²SCAN", "program": "dft", "energy_above_hull_meV_per_atom": 9, "magnetic_order": "none"}, "notes_on_the_results": {"notes": ["Two cells with opposite strains lie on average 0.29 meV per atom lower than they would if their stress were linear in the strain, so the stresses give no reliable elastic constants. That happens where the structure is a shallow saddle at 0 K, so that a small strain of either sign tips its atoms off their places.", "A linear fit to the stresses all the same gives, in GPa, C₁₁ = 151, C₁₂ = 42.3, C₁₃ = 50.8, C₃₃ = 84.9, C₄₄ = −17.6, C₆₆ = 38.2 (atoms relaxed under strains of about 1%, x along a and y in the plane of a and b). By those the crystal would be mechanically unstable. These numbers may be far off, and don't count as results."]}, "run_times": {"this_property": ["r²SCAN relaxation in a fixed cell for the elastic constants, 5 runs (8 atoms, 100 k-points): from 9 s (1 step) to 26 s (5 steps) on 4 vCPUs (AMD EPYC), summing to 90 s."]}}